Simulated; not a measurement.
{"formula": "Zr3TiZn8", "space_group": "R3m", "property": "relaxed structure and formation energy", "method": {"name": "r²SCAN", "program": "dft", "known_error": "On alloys and other crystals with few anions or none in our tests, it missed measured formation enthalpies by 0.05 eV per atom and volumes by 1.5% on average. Its competing phases and elements may have used any of our builds. Put on one zero, their energies agreed within 0.13 meV per atom in nine of ten, but about one magnetic run in fifty ended in another state."}, "notes": ["A learned potential took the relaxation's first steps, and DFT finished it. No distortion of lower symmetry was looked for, except any that an order of spins or orbitals brings, so the crystal may be unstable against one.", "The hull is built from a list of measured and predicted phases of these elements, in the same method. Most of those were relaxed by a learned potential and then loosely by DFT, which in a few left the potential's cell as it was.", "In our tests the cohesive energies of 22 transition metals missed by 0.4 eV per atom on average, and a compound carries its elements' errors in proportion.", "The states at the Fermi level are averaged over about 0.1 eV.", "A label such as Zr1 counts that element's sites, in the structure's order.", "The formation energy is relative to ω-Zr (lower in r²SCAN than its usual form), ω-Ti (lower in r²SCAN than its usual form) and hcp Zn.", "Our list of phases has no other structure of this formula, so none was compared.", "The relaxed crystal is itself among the listed phases, one from the Materials Project.", "r²SCAN can give a metal moments that are too large, or that the real one lacks, and can choose the wrong order."], "values": {"formation_energy_eV_per_atom": -0.354, "energy_above_hull_meV_per_atom": 2, "cohesive_energy_eV_per_atom": 3.15, "band_gap_eV": 0.0, "states_at_fermi_level_per_eV_per_atom": 0.43, "unenhanced_sommerfeld_coefficient_mJ_per_K2_per_mol_of_atoms": 1.01, "density_g_per_cm3": 7.24, "volume_Å3_per_atom": 16.15, "magnetic_order": "ferromagnetic", "kind_of_order_is_decided_in_this_method": true, "net_moment_μB_per_formula_unit": 4.68, "dimensions_of_bonding": 3, "is_polar": true, "nearest_neighbours_Å": {"Zn–Zn": 2.57, "Zr–Zn": 2.97, "Ti–Zn": 3.01}, "neighbours": {"Zr1": "12 Zn (3 at 2.97, 3 at 3.01 and 6 at 3.03 Å), 3 Ti at 3.14 Å and 1 Zr at 3.20 Å", "Zr2": "12 Zn (3 at 3.02, 6 at 3.03 and 3 at 3.04 Å) and 4 Zr (3 at 3.17 and 1 at 3.20 Å)", "Zr3": "12 Zn (6 at 3.01, 3 at 3.03 and 3 at 3.08 Å), 1 Ti at 3.11 Å and 3 Zr at 3.17 Å", "Ti": "12 Zn (9 at 3.01 and 3 at 3.02 Å) and 4 Zr (1 at 3.11 and 3 at 3.14 Å)", "Zn1": "6 Zn at 2.57 Å, 3 Zr at 3.01 Å and 3 Ti at 3.02 Å [icosahedron]", "Zn2": "6 Zn at 2.59 Å and 6 Zr (3 at 3.02 and 3 at 3.03 Å) [icosahedron]", "Zn3": "6 Zn (3 at 2.57, 2 at 2.58 and 1 at 2.59 Å), 1 Ti at 3.01 Å and 5 Zr (4 at 3.03 and 1 at 3.08 Å) [icosahedron]", "Zn4": "6 Zn (3 at 2.57, 2 at 2.58 and 1 at 2.59 Å), 4 Zr (1 at 2.97, 2 at 3.01 and 1 at 3.04 Å) and 2 Ti at 3.01 Å [icosahedron]"}, "lowest_mixture_of_other_formulas": [{"formula": "ZrZn2", "space_group": "Fd-3m", "share_of_atoms": 0.5, "formation_energy_eV_per_atom": -0.374, "structure_is_from": "the Materials Project"}, {"formula": "ZrTiZn4", "space_group": "F-43m", "share_of_atoms": 0.5, "formation_energy_eV_per_atom": -0.337, "structure_is_from": "Alexandria"}], "energy_above_that_mixture_meV_per_atom": 2}, "structure": {"cell": {"a": 5.154, "c": 25.272}, "sites": [["Zr", "3a", 0, 0, 0], ["Zr", "3a", 0, 0, 0.1264], ["Zr", "3a", 0, 0, 0.5036], ["Ti", "3a", 0, 0, 0.6267], ["Zn", "3a", 0, 0, 0.3142], ["Zn", "3a", 0, 0, 0.814], ["Zn", "9b", 0.167, 0.833, 0.3968], ["Zn", "9b", 0.1665, 0.8335, 0.8981]], "relaxed_in": "r²SCAN", "before_relaxation": {"source": "a calculated one from the Materials Project", "space_group": "R3m", "cell": {"a": 5.205, "c": 25.435}, "sites": [["Zr", "3a", 0, 0, 0], ["Zr", "3a", 0, 0, 0.1262], ["Zr", "3a", 0, 0, 0.5038], ["Ti", "3a", 0, 0, 0.6273], ["Zn", "3a", 0, 0, 0.3142], ["Zn", "3a", 0, 0, 0.8142], ["Zn", "9b", 0.1671, 0.8329, 0.397], ["Zn", "9b", 0.1666, 0.8334, 0.8982]]}}, "run_times": {"relaxation_and_ground_state": ["The learned potential PET-MAD, first guess at the structure, which DFT may not use (12 atoms): 15 s on 4 vCPUs (AMD EPYC).", "r²SCAN single point, 10 runs (12 atoms): from 11 s (49 k-points, spin-polarised) to 43 s (256 k-points, spin-polarised, light settings) on 4 vCPUs (AMD EPYC), summing to 4.9 min.", "r²SCAN single point, 29 runs (spin-polarised): from 12 s (24 atoms, 128 k-points, light settings) to 87 s (48 atoms, 64 k-points, light settings) on 16 vCPUs (AMD EPYC), summing to 15 min.", "r²SCAN relaxation, 3 runs (spin-polarised): from 22 s (12 atoms, 242 k-points, 5 steps) to 78 s (24 atoms, 256 k-points, 4 steps) on 16 vCPUs (AMD EPYC), summing to 2.7 min.", "r²SCAN single point with band energies (12 atoms, 512 k-points, bands at 150 k-points, spin-polarised): 38 s on 16 vCPUs (AMD EPYC).", "Together these used 5.3 vCPU-hours."]}}